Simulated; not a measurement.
{"formula": "TiBr2", "space_group": "P2/c", "property": "relaxed structure and ground state", "method": {"name": "optB88-vdW", "program": "VASP 6.6.1", "in_general": "The crystal is relaxed with density functional theory in VASP, a plane-wave PAW code, using optB88-vdW, a nonlocal van der Waals functional, with spin. DFT starts from a learned potential's guess (PET-MAD or PET-OMat) where that lies near the starting structure, and from the starting structure too where the guess goes far. A few collinear magnetic orders are tried wherever a moment survives, and the relaxation keeps the starting symmetry unless such an order lowers it. All this is at 0 K, for perfectly ordered crystals, without zero-point energy, spin–orbit coupling or a Hubbard U. VASP gives the energies, forces and stresses, and our own optimiser moves the atoms and the cell, with the stress corrected for the finite cutoff.", "caveats": ["The ground state's runs didn't search the filling of the open d or f shell, so a state of lower energy, perhaps with a gap, may have been missed."]}, "caution": "Some of these results are doubtful; see the notes after them.", "values": {"volume_Å3_per_atom": 25.03, "density_g_per_cm3": 4.59, "formation_energy_eV_per_atom": -1.148, "band_gap_eV": 0.0, "magnetic_order": "antiferromagnetic", "net_spin_moment_μB_per_formula_unit": 0.0, "largest_atomic_spin_moment_μB": 1.36}, "structure": {"cell": {"a": 6.46, "b": 3.667, "c": 6.342, "beta": 90.92}, "sites": [["Ti", "2e", 0, 0.2213, 0.25], ["Br", "4g", 0.2508, 0.2682, 0.5828]], "relaxed_in": "optB88-vdW", "starting_structure": "a calculated one from the Materials Project", "before_relaxation": {"space_group": "P-3m1", "cell": {"a": 3.881, "c": 6.424}, "sites": [["Ti", "1a", 0, 0, 0], ["Br", "2d", "1/3", "2/3", 0.2349]]}}, "measured": ["Measured at an unlisted temperature, in space group P-3m1: a = 3.629 Å and c = 6.492 Å (Ehrlich et al., Zeitschrift für anorganische und allgemeine Chemie 312, 80, 1961; COD 1535971). The relaxed volume is 1.4% larger. Only the cell is compared, since that entry's coordinates are uncertain. The relaxed crystal is less symmetric than the measured one: its cell's shape differs by strains of up to 1.3%. The measured crystal has half as many atoms in its primitive cell."], "notes_on_the_results": {"notes": ["Relaxed TiBr₂: space group P2/c, 6 atoms in the primitive cell, 25.03 Å³ per atom, 4.59 g/cm³", "The crystal began in space group P-3m1 with 3 atoms in the primitive cell, and lost some of that symmetry.", "Neighbours: Ti has 6 Br (4 at 2.65 and 2 at 2.70 Å) [TiBr₆ octahedron, angles 85 to 95°]. Br has 3 Ti (2 at 2.65 and 1 at 2.70 Å). The shortest Ti–Ti distance is 3.56 Å.", "The strongest bonds, judged by their lengths, form layers, and the shortest contact between those is Br–Br at 3.80 Å.", "DFT ends in this structure both from the starting structure and from a learned potential's guess.", "Formation energy: −1.148 eV per atom, from hcp Ti (space group P6_3/mmc) and solid Br₂ (space group Cmce).", "Magnetism: undecided, since the states that were compared may fill their orbitals differently. The results here are for the one that ends lowest, which is antiferromagnetic, with no net moment. Spins are parallel out to 3.56 Å, and opposed in all of the Ti–Ti pairs at 3.67 Å and in all at 3.77 Å. The spins form (010) layers 1.6 to 2.0 Å apart, two up and two down. The moments within atomic spheres, whose radii are about 0.4 of each atom's shortest bond and so grow with it, are Ti ±1.36 μB.", "This is the lowest state found from 13 collinear starts. On the structure relaxed from parallel spins, rougher runs with fewer k-points give the states these energies in meV per Ti, by the share of Ti–Ti pairs that are opposed: this order (2/3 at 3.73 Å, none at 6.39 Å and 1/3 at 6.46 Å), −42; 2/3 at 3.73 Å, half at 6.39 Å and 1/3 at 6.46 Å, −41; 2/3 at 3.73 Å, all at 6.39 Å and 1/3 at 6.46 Å, −41; 2/3 at 3.73 Å, none at 6.39 Å and 2/3 at 6.46 Å, −33; parallel, 0. With each relaxed and with the full k-points, this state lies 69 meV per Ti below parallel spins. The list leaves out further states, from −33 up.", "This order drops a symmetry axis through the Ti ions, whose partly filled d level can then take a filling of its orbitals that parallel spins may have missed. So its difference from parallel spins may not be a coupling of the spins and isn't counted as one, and the order is in doubt.", "Band gap (optB88-vdW): none, or under 0.05 eV, as the valence and conduction bands touch or nearly do. The density of states at the Fermi level, averaged over about 0.1 eV, is 0.40 per eV per atom."], "on_the_method": {"caveats": ["This order drops a symmetry axis through the Ti ions, whose partly filled d level can then take a filling of its orbitals that parallel spins may have missed. So its difference from parallel spins may not be a coupling of the spins and isn't counted as one, and the order is in doubt."]}}, "run_times": {"this_calculation": ["VASP, optB88-vdW single point, 18 runs (light settings): from 14 s (3 atoms, 196 k-points) to 22 min (12 atoms, 48 k-points, spin-polarised) on 16 vCPUs, summing to 38 min.", "The learned potential PET-OMat, finite-difference Hessian to precondition DFT's relaxation, 9 runs: from 8 s (3 atoms) to 13 s (6 atoms) on 4 vCPUs (Intel Xeon), summing to 91 s.", "VASP, optB88-vdW relaxation, unconverged (3 atoms, 375 k-points, spin-polarised, 26 steps): 32 min on 16 vCPUs (Intel Xeon).", "VASP, optB88-vdW relaxation, 8 runs (spin-polarised): from 89 s (3 atoms, 288 k-points, 3 steps) to 41 min (12 atoms, 576 k-points, 3 steps) on 16 vCPUs, summing to 2.1 h.", "VASP, optB88-vdW single point with band energies (12 atoms, 576 k-points, bands at 147 k-points, spin-polarised): 27 min on 16 vCPUs (AMD EPYC).", "Together these used 59 vCPU-hours."]}}